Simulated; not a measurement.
{"formula": "KSr2Ta3O10", "space_group": "P4/mmm", "property": "spin–orbit splittings at the band edges", "method": {"name": "r²SCAN with spin–orbit coupling", "program": "dft", "known_error": "In our tests on 11 semiconductors with no atom heavier than tellurium, r²SCAN's split-off energies were typically 5% under the measured ones (in Carrier and Wei, arXiv:cond-mat/0403409), while its gaps are usually too narrow, and its spin splittings have had only one test against measurement (Sakano et al., arXiv:1205.3005)."}, "notes": ["The bands, and so the gap, were made self-consistent with spin–orbit coupling, with no atom moved.", "The crystal has an inversion, which with time reversal keeps every level twofold, so no band's spins are split.", "Coordinates of k are in the reciprocal axes of the conventional cell.", "The remaining notes are on the crystal's structure and ground state.", "The gap in r²SCAN is typically 20 to 30% too narrow, by our tests."], "values": {"r²SCAN_gap_without_the_coupling_eV": 2.6, "r²SCAN_gap_with_the_coupling_eV": 2.58, "valence_top_at": "M", "conduction_bottom_at": "near k = (0, 0, 0.4)", "valence_spin_splitting_meV": 0, "valence_spin_splitting_coefficient_α_eV_Å": 0, "conduction_spin_splitting_meV": 0, "conduction_spin_splitting_coefficient_α_eV_Å": 0}, "structure": {"cell": {"a": 3.919, "c": 15.236}, "sites": [["K", "1a", 0, 0, 0], ["Sr", "2g", 0, 0, 0.353], ["Ta", "1d", 0.5, 0.5, 0.5], ["Ta", "2h", 0.5, 0.5, 0.2124], ["O", "2e", 0, 0.5, 0.5], ["O", "2h", 0.5, 0.5, 0.0961], ["O", "2h", 0.5, 0.5, 0.3714], ["O", "4i", 0, 0.5, 0.2398]], "relaxed_in": "r²SCAN", "starting_structure": "a calculated one, made by putting other elements into a structure from the Materials Project or the Crystallography Open Database and relaxing it with the learned potential PET-OMat"}, "ground_state": {"method": "r²SCAN", "program": "dft", "energy_above_hull_meV_per_atom": 32, "magnetic_order": "none"}, "notes_on_the_results": {"notes": ["Without the coupling, neither edge is a threefold level that lies clear of the other bands, so no split-off energy is given."]}, "run_times": {"this_property": ["r²SCAN+SOC single point with band energies (16 atoms, 36 k-points, with a search for the band edges over many further k-points): 31 s on 16 vCPUs (Intel Xeon)."]}}